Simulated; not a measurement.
{"material": "amorphous Ge₀.₆Hf₀.₄O₁.₂₂N₀.₅₂ on 4H-SiC", "family": "amorphous insulators on GaN and silicon carbide", "design": {"channel": "4H-SiC", "host": "Ge", "guest": "Hf", "share": 0.4, "nitrogen": 0.3}, "what": "one cell of amorphous Ge₀.₆Hf₀.₄O₁.₂₂N₀.₅₂", "formula": "Hf16Ge24N20O50", "method": "Quenched from the melt with the learned potential PET-MAD, which also gave the vibrations, and relaxed with its cell in r²SCAN (our DFT code). The gap with vibrations is from one snapshot, so its difference from the gap at rest is noisy. A gap is at Γ. It passes over one filled level for every 20 anions, and up to as many empty ones that are spread over fewer than ten atoms. The optical permittivity is from r²SCAN in VASP.", "check_against_measurements": {"summary": "Barriers for holes were compared with 18 photoemission values from three groups, mostly of simple oxides on GaN. A change of insulator within one group's values was 0.63 eV off, against 1.03 eV for predicting no change, but among the metal oxides alone it was hardly better than predicting no change. Barriers for electrons failed the same check (1.6 eV off, no better than no change), and oxynitrides, the interface's own dipole and the other properties are unchecked.", "properties": {"barrier for holes": {"bar": "missed, with an error in a change of 0.63 eV, where 0.5 was allowed and predicting no change gives 1.03", "least_change_taken_as_resolved": "0.65 eV"}}, "failed": {"barrier for electrons": "an error in a change of 1.63 eV, against a bar of 0.50 and 1.60 for predicting no change"}}, "known_limit": "Against 12 measured cases on GaN and SiC, ten of this method's conduction edges were within about 0.8 eV, as often high as low. MgO's was about 3 eV too low, and that of an oxide of Al and Ti 1.5 eV too high. So a change in the barrier for electrons between insulators was no better than predicting none.", "caveats": ["By our own rule, a cell is partly crystallised if its cations' strongest Bragg peak is over half a perfect crystal's. Glassy ones have 0.15 to 0.4 of it, and some lie between.", "The hybrid's gaps of these glasses can miss those of real films by about 2 eV either way. Silica's is 9.9 eV against a measured 8.9 (Afanas'ev and Stesmans, 2000), and MgO's barriers on GaN are 2.3 eV for holes and 0.1 for electrons, against a measured 1.2 and 2.8 (Supardan and colleagues, 2019)."], "quench_ps": 14.4, "partly_crystallised": false, "density_g_cm3": 6.166, "optical_permittivity_zz": 3.797, "gap_ev": {"r2scan": 3.167, "hse06": 4.164, "dielectric_dependent_pbe0": 5.029, "dielectric_dependent_pbe0_with_vibrations": 4.553}, "cations": {"Ge": {"anions_around": 4.125, "median_bond_angstrom": 1.808}, "Hf": {"anions_around": 5.5, "median_bond_angstrom": 2.109}}, "largest_force_left_ev_angstrom": 0.026, "structure_from_learned_potential": {"lattice_angstrom": [[11.527, 0.0, 0.0], [0.0, 11.527, 0.0], [0.0, 0.0, 11.527]], "sites_fractional": [["Hf", 0.7255, 0.9283, 0.1426], ["O", 0.2176, 0.4485, 0.3053], ["O", 0.637, 0.8577, 0.7345], ["Hf", 0.9643, 0.5389, 0.2841], ["Ge", 0.2847, 0.1682, 0.6465], ["Hf", 0.4536, 0.9029, 0.7024], ["O", 0.7949, 0.2087, 0.8434], ["Ge", 0.1154, 0.124, 0.0304], ["Ge", 0.6972, 0.8003, 0.8683], ["O", 0.9262, 0.1363, 0.2188], ["Ge", 0.5231, 0.3342, 0.9859], ["O", 0.0523, 0.8044, 0.0339], ["O", 0.8305, 0.9701, 0.5882], ["Ge", 0.919, 0.7434, 0.9997], ["Ge", 0.7347, 0.5995, 0.1188], ["Ge", 0.8624, 0.1481, 0.964], ["O", 0.5544, 0.8547, 0.1995], ["O", 0.1551, 0.8431, 0.2839], ["Ge", 0.5433, 0.0904, 0.5543], ["O", 0.8993, 0.5277, 0.6841], ["O", 0.8399, 0.9233, 0.2711], ["O", 0.8012, 0.5671, 0.2508], ["N", 0.1189, 0.2571, 0.1178], ["Hf", 0.4242, 0.589, 0.0406], ["O", 0.3442, 0.5207, 0.5595], ["O", 0.651, 0.0642, 0.2186], ["Ge", 0.147, 0.8758, 0.1295], ["N", 0.1432, 0.1092, 0.6803], ["O", 0.6982, 0.649, 0.8584], ["N", 0.0463, 0.8215, 0.6774], ["O", 0.3238, 0.2385, 0.7743], ["O", 0.1865, 0.9002, 0.5242], ["N", 0.5725, 0.9318, 0.5306], ["O", 0.0968, 0.0152, 0.1359], ["Hf", 0.5216, 0.1635, 0.1878], ["Hf", 0.2591, 0.3594, 0.1518], ["O", 0.0897, 0.6415, 0.2267], ["O", 0.3655, 0.2504, 0.2557], ["N", 0.0088, 0.1199, 0.9127], ["O", 0.378, 0.6061, 0.2253], ["Ge", 0.9756, 0.2771, 0.1846], ["O", 0.9327, 0.1234, 0.6776], ["O", 0.5478, 0.3655, 0.5665], ["N", 0.6959, 0.4079, 0.7623], ["Hf", 0.5148, 0.5366, 0.5556], ["Ge", 0.7928, 0.6564, 0.4893], ["O", 0.2399, 0.0853, 0.9609], ["O", 0.4582, 0.0594, 0.0687], ["Hf", 0.1883, 0.734, 0.6124], ["N", 0.7932, 0.7449, 0.0875], ["Ge", 0.8355, 0.2964, 0.4061], ["N", 0.8348, 0.3136, 0.5645], ["O", 0.484, 0.435, 0.3614], ["Ge", 0.6087, 0.5285, 0.8209], ["N", 0.8101, 0.1402, 0.428], ["O", 0.8019, 0.0275, 0.0256], ["Hf", 0.4512, 0.8839, 0.0335], ["N", 0.6589, 0.1494, 0.6503], ["O", 0.3401, 0.7836, 0.6755], ["N", 0.2809, 0.2579, 0.5105], ["O", 0.9941, 0.4644, 0.1156], ["N", 0.5521, 0.222, 0.8824], ["N", 0.0238, 0.3522, 0.812], ["Ge", 0.0417, 0.1945, 0.7729], ["N", 0.3611, 0.8076, 0.379], ["N", 0.7036, 0.5383, 0.5303], ["O", 0.291, 0.8487, 0.0949], ["O", 0.2947, 0.0525, 0.3435], ["O", 0.1024, 0.6011, 0.712], ["Ge", 0.8073, 0.1471, 0.5874], ["Ge", 0.7165, 0.8711, 0.5838], ["Ge", 0.8988, 0.0455, 0.3379], ["Hf", 0.388, 0.139, 0.9016], ["N", 0.5814, 0.5865, 0.1455], ["O", 0.0165, 0.0114, 0.4282], ["Ge", 0.349, 0.185, 0.3941], ["Hf", 0.2334, 0.6695, 0.3072], ["O", 0.808, 0.7405, 0.6281], ["Ge", 0.2517, 0.9153, 0.3877], ["O", 0.8553, 0.816, 0.8636], ["Ge", 0.573, 0.3217, 0.4243], ["O", 0.9586, 0.6204, 0.9112], ["O", 0.5263, 0.595, 0.7118], ["O", 0.4279, 0.9626, 0.8635], ["Ge", 0.6609, 0.249, 0.7792], ["Hf", 0.9416, 0.7011, 0.7413], ["O", 0.0858, 0.4092, 0.564], ["Ge", 0.0413, 0.4571, 0.6976], ["O", 0.1791, 0.636, 0.4651], ["N", 0.512, 0.1722, 0.4111], ["O", 0.6274, 0.877, 0.9775], ["O", 0.7119, 0.7833, 0.4449], ["O", 0.8823, 0.2796, 0.0509], ["O", 0.4388, 0.7303, 0.9541], ["O", 0.5921, 0.301, 0.1185], ["Hf", 0.0325, 0.9828, 0.5974], ["O", 0.7732, 0.496, 0.0125], ["O", 0.5338, 0.6511, 0.4054], ["O", 0.3803, 0.279, 0.0294], ["Ge", 0.5158, 0.5617, 0.2805], ["Hf", 0.9261, 0.4419, 0.9669], ["Ge", 0.7753, 0.4404, 0.6292], ["N", 0.5142, 0.4792, 0.9334], ["N", 0.9509, 0.3575, 0.3187], ["O", 0.2811, 0.4936, 0.0516], ["Hf", 0.2292, 0.43, 0.4781], ["O", 0.6985, 0.3413, 0.3456], ["N", 0.4039, 0.0602, 0.6268], ["O", 0.9286, 0.6249, 0.4367], ["Hf", 0.5325, 0.8265, 0.3713]]}, "structure_after_r2scan": {"lattice_angstrom": [[11.723, -0.105, 0.002], [-0.105, 11.502, -0.037], [0.002, -0.037, 11.343]], "sites_fractional": [["Hf", 0.7239, 0.9304, 0.1427], ["O", 0.2253, 0.451, 0.3049], ["O", 0.6365, 0.8561, 0.7349], ["Hf", 0.9596, 0.5424, 0.2853], ["Ge", 0.2856, 0.1653, 0.6459], ["Hf", 0.4536, 0.901, 0.7045], ["O", 0.7949, 0.205, 0.8392], ["Ge", 0.1138, 0.1248, 0.0332], ["Ge", 0.6989, 0.801, 0.8705], ["O", 0.9316, 0.1382, 0.2143], ["Ge", 0.5243, 0.3363, 0.9876], ["O", 0.0514, 0.8069, 0.0315], ["O", 0.8284, 0.9707, 0.591], ["Ge", 0.9173, 0.7475, 0.0009], ["Ge", 0.7321, 0.6007, 0.1172], ["Ge", 0.8632, 0.1468, 0.9613], ["O", 0.5512, 0.8589, 0.2015], ["O", 0.161, 0.8376, 0.2825], ["Ge", 0.5424, 0.0892, 0.5542], ["O", 0.8983, 0.5273, 0.6836], ["O", 0.8407, 0.9236, 0.2679], ["O", 0.7994, 0.5701, 0.2507], ["N", 0.1178, 0.2614, 0.1182], ["Hf", 0.424, 0.5911, 0.0374], ["O", 0.3471, 0.5154, 0.5597], ["O", 0.6554, 0.0683, 0.2177], ["Ge", 0.1496, 0.8752, 0.1284], ["N", 0.144, 0.1102, 0.681], ["O", 0.6992, 0.6499, 0.8591], ["N", 0.0448, 0.8218, 0.6765], ["O", 0.3301, 0.239, 0.7726], ["O", 0.1853, 0.9004, 0.5252], ["N", 0.5726, 0.9312, 0.5307], ["O", 0.1024, 0.015, 0.1406], ["Hf", 0.5261, 0.1637, 0.1937], ["Hf", 0.2618, 0.3586, 0.1482], ["O", 0.0899, 0.6374, 0.2274], ["O", 0.3651, 0.2495, 0.2531], ["N", 0.0083, 0.1195, 0.9134], ["O", 0.3816, 0.6058, 0.2253], ["Ge", 0.9753, 0.2833, 0.1819], ["O", 0.9374, 0.1247, 0.6742], ["O", 0.5482, 0.3621, 0.5699], ["N", 0.697, 0.4078, 0.7659], ["Hf", 0.5146, 0.5325, 0.555], ["Ge", 0.7886, 0.6567, 0.4885], ["O", 0.2383, 0.0938, 0.9621], ["O", 0.4561, 0.0622, 0.0735], ["Hf", 0.1859, 0.7356, 0.6149], ["N", 0.7898, 0.747, 0.0843], ["Ge", 0.8362, 0.2948, 0.4068], ["N", 0.8338, 0.3125, 0.5674], ["O", 0.4902, 0.4328, 0.3615], ["Ge", 0.6099, 0.5285, 0.8212], ["N", 0.8165, 0.1382, 0.4274], ["O", 0.8024, 0.0252, 0.0224], ["Hf", 0.4511, 0.8864, 0.0354], ["N", 0.6594, 0.1482, 0.6492], ["O", 0.3352, 0.7863, 0.6822], ["N", 0.2823, 0.2559, 0.5093], ["O", 0.9874, 0.4636, 0.1142], ["N", 0.5538, 0.2208, 0.8861], ["N", 0.0214, 0.3537, 0.8121], ["Ge", 0.0434, 0.1962, 0.7728], ["N", 0.3607, 0.8026, 0.384], ["N", 0.702, 0.5354, 0.5292], ["O", 0.2899, 0.8484, 0.0885], ["O", 0.2997, 0.0474, 0.3408], ["O", 0.0984, 0.603, 0.7124], ["Ge", 0.8086, 0.1439, 0.5894], ["Ge", 0.7146, 0.8708, 0.585], ["Ge", 0.9032, 0.0461, 0.3343], ["Hf", 0.3875, 0.1407, 0.9035], ["N", 0.5809, 0.5923, 0.1437], ["O", 0.0176, 0.0079, 0.4247], ["Ge", 0.3499, 0.1829, 0.3919], ["Hf", 0.234, 0.661, 0.3066], ["O", 0.8063, 0.7411, 0.6288], ["Ge", 0.2549, 0.9111, 0.389], ["O", 0.8551, 0.8185, 0.8625], ["Ge", 0.5759, 0.3198, 0.4255], ["O", 0.954, 0.6221, 0.9131], ["O", 0.5289, 0.5961, 0.7116], ["O", 0.4278, 0.9656, 0.8651], ["Ge", 0.661, 0.2477, 0.7808], ["Hf", 0.939, 0.7024, 0.7401], ["O", 0.0866, 0.4061, 0.5635], ["Ge", 0.038, 0.4582, 0.6959], ["O", 0.18, 0.6312, 0.4678], ["N", 0.511, 0.1705, 0.409], ["O", 0.6266, 0.879, 0.978], ["O", 0.7089, 0.7822, 0.4443], ["O", 0.8803, 0.2796, 0.0482], ["O", 0.4413, 0.7327, 0.9519], ["O", 0.5879, 0.306, 0.1242], ["Hf", 0.0325, 0.9832, 0.5962], ["O", 0.7688, 0.494, 0.0118], ["O", 0.5321, 0.6495, 0.4081], ["O", 0.3805, 0.2843, 0.0264], ["Ge", 0.5166, 0.5607, 0.2793], ["Hf", 0.9192, 0.4435, 0.9635], ["Ge", 0.774, 0.4398, 0.6296], ["N", 0.5132, 0.4799, 0.9324], ["N", 0.9478, 0.3613, 0.3191], ["O", 0.2818, 0.4959, 0.0506], ["Hf", 0.2297, 0.4273, 0.4794], ["O", 0.7003, 0.3354, 0.3464], ["N", 0.4033, 0.0566, 0.6249], ["O", 0.9248, 0.6292, 0.4393], ["Hf", 0.5293, 0.8239, 0.3738]]}, "run_times": ["r²SCAN and HSE06 on the channel's crystal in our DFT code (8 atoms): 8 s on 16 vCPUs (Intel Xeon).", "melt, quench and vibrations of the glass with PET-MAD, 6 runs (110 atoms): 1,644 to 1,852 s each on 4 vCPUs (AMD EPYC, Intel Xeon).", "r²SCAN relaxation of the glass in our DFT code, with no result: 1,956 s on 16 vCPUs (Intel Xeon).", "r²SCAN relaxation of the glass in our DFT code, 5 runs (110 atoms): 235 to 1,003 s each on 16 vCPUs (AMD EPYC, Intel Xeon).", "levels of the glass in our DFT code, once with HSE06 and twice with dielectric-dependent PBE0, 5 runs (110 atoms): 436 to 1,195 s each on 16 vCPUs (AMD EPYC, Intel Xeon).", "melt and quench of the insulator on the channel with PET-MAD, 10 runs (288 atoms): 1,057 to 2,010 s each on 16 vCPUs (AMD EPYC, Intel Xeon).", "r²SCAN relaxation of the stack in our DFT code, 10 runs (384 atoms): 260 to 846 s each on 16 vCPUs (AMD EPYC, Intel Xeon)."]}